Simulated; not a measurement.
{"formula": "Ni2RhS4", "space_group": "P-1", "property": "band gap", "method": {"name": "HSE06, without phonons or spin–orbit coupling", "program": "dft", "known_error": "In our tests HSE06 left no gap in two magnets that are measured to have one of about 1 eV or more."}, "notes": ["The calculation keeps the crystal's symmetry, so it could miss a gap that needs orbitals or charges to order, or atoms to pair.", "The remaining notes are on the crystal's structure and ground state.", "Without a U, r²SCAN can turn an insulating sulfide or selenide with moments into a metal, as r²SCAN did GaV₄S₈ in our tests, though most such metals had no gap in HSE06 either."], "caution": "The crystal's structure or ground state is in some doubt; see the notes after the results.", "values": {"band_gap_eV": 0.0, "sizes_of_the_largest_moments_within_atomic_spheres_μB": {"Ni": 0.55}}, "structure": {"cell": {"a": 3.651, "b": 5.712, "c": 5.793, "alpha": 64.9, "beta": 78.21, "gamma": 84.89}, "sites": [["Ni", "2i", 0.3489, 0.3109, 0.4473], ["Rh", "1a", 0, 0, 0], ["S", "2i", 0.1029, 0.4537, 0.7461], ["S", "2i", 0.415, 0.0377, 0.2531]], "relaxed_in": "r²SCAN", "starting_structure": "a calculated one from the Alexandria database"}, "ground_state": {"method": "r²SCAN", "program": "dft", "energy_above_hull_meV_per_atom": 44, "band_gap_eV": 0.0, "magnetic_order": "antiferromagnetic"}, "notes_on_the_results": {"notes": ["The valence and conduction bands overlap, by at least 0.12 eV.", "The remaining notes are on the crystal's structure and ground state.", "The crystal lies 44 meV per atom above another structure of this formula, one from the Materials Project in space group Imma.", "DFT often gives a metal weak moments that the real one lacks, so this one's may not be real."]}, "run_times": {"this_property": ["HSE06 single point with band energies, 2 runs (14 atoms, 80 k-points, bands at 13 k-points, spin-polarised): 1.9 min each on 16 vCPUs (Intel Xeon).", "PBEsol+U single point, 2 runs (14 atoms, 12 k-points, spin-polarised): 10 to 12 s each on 4 vCPUs (Intel Xeon).", "PBEsol+U search for the lowest filling of the orbitals (14 atoms, 12 k-points, spin-polarised, light settings): 40 s on 4 vCPUs (Intel Xeon).", "Together these used 65 vCPU-minutes."]}}